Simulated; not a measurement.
{"formula": "C3H3Br2Cu2N3", "space_group": "P6_3mc", "property": "effective masses", "method": {"name": "r²SCAN+rVV10 without spin–orbit coupling or phonons, as the bare bands' conductivity masses, averaged over each edge's carriers at 300 K", "program": "The DFT code and BoltzTraP2 26.3.1"}, "notes": ["A carrier's mass is the harmonic mean over directions.", "The distance to the next band is the least at one k-point, among the states within 0.1 eV of the edge.", "A density-of-states mass gives the effective density of states at 300 K, and can lie under the conductivity mass where a band isn't parabolic.", "Spin–orbit coupling splits a degenerate valence top, and can make the holes' density-of-states mass lighter.", "Values are capped at 50 mₑ. A heavier mass is only rough, and the interpolation's noise can make it far too light.", "Coordinates of k are in the reciprocal axes of the conventional cell.", "The remaining notes are on the crystal's structure and ground state.", "r²SCAN binds monovalent Cu in halides too weakly against divalent Cu and the metal, by 0.3 to 0.5 eV for each Cu atom in our tests against measurement. So it makes the real CuCl, CuBr and CuI unstable, and halides with less Cu too stable.", "r²SCAN+rVV10 puts Cu's and Ag's filled d levels too high, so such a compound's gap is typically 0.6 to 1.1 eV too narrow, and can close."], "caution": "Some of these results are doubtful; see the notes after them.", "values": {"electron_mass_mₑ": 24, "electron_masses_by_direction_mₑ": {"in the ab plane": 41, "along c": 13}, "electron_density_of_states_mass_mₑ": 15, "effective_density_of_conduction_states_at_300_K_per_cm3": 1.4e+21, "conduction_bottom_at": "near k = (0, 0, 0.39)", "distance_to_the_next_conduction_band_eV": 0.0, "hole_mass_mₑ": 8.3, "hole_masses_by_direction_mₑ": {"in the ab plane": "over 50", "along c": 3.0}, "hole_density_of_states_mass_mₑ": 8.7, "effective_density_of_valence_states_at_300_K_per_cm3": 6.5e+20, "valence_top_at": "Γ", "distance_to_the_next_valence_band_eV": 0.0}, "structure": {"cell": {"a": 14.071, "c": 6.31}, "sites": [["Cu", "6c", 0.0988, 0.9012, 0], ["Cu", "6c", 0.4649, 0.5351, 0.4847], ["C", "6c", 0.2416, 0.7584, 0.472], ["C", "12d", 0.1081, 0.3775, 0.238], ["N", "6c", 0.1672, 0.8328, 0.1625], ["N", "12d", 0.1424, 0.4521, 0.3929], ["H", "6c", 0.2684, 0.7316, 0.6094], ["H", "12d", 0.0267, 0.3487, 0.1738], ["Br", "6c", 0.095, 0.905, 0.622], ["Br", "6c", 0.4404, 0.5596, 0.8747]], "relaxed_in": "r²SCAN+rVV10", "starting_structure": "a measured one from the Crystallography Open Database"}, "ground_state": {"method": "r²SCAN+rVV10", "program": "dft", "energy_above_hull_meV_per_atom": 186, "magnetic_order": "none"}, "notes_on_the_results": {"notes": ["Holes, whose edge lies at Γ: 57 mₑ in the ab plane and 3.05 along c, with a harmonic mean of 8.28. Their density-of-states mass, with all bands and valleys, is 8.74 mₑ. Two bands meet at the edge, to within 5 meV.", "The gap of these bands, 0.93 eV, is well under HSE06's with spin–orbit coupling, 1.95, so their edges may be other states than the real ones, or have other shapes."], "on_the_method": {"known_error": "We have no test on bands as narrow as its electrons' and holes', whose masses depend strongly on the functional, and whose real carriers often hop as small polarons."}}, "run_times": {"this_property": ["r²SCAN+rVV10 single point with band energies, 5 runs (78 atoms, 45 k-points): from 29 s (bands at 2 k-points) to 6.5 min (bands at 320 k-points) on 16 vCPUs (AMD EPYC), summing to 15 min.", "BoltzTraP2, band interpolation and Boltzmann transport (78 atoms, 24 bands, 52 irreducible k-points): 5 s on 4 vCPUs (AMD EPYC).", "Together these used 3.9 vCPU-hours."]}}